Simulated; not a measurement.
{"formula": "ZnCoGe2O6", "space_group": "P-1", "property": "electric field gradients and quadrupole couplings", "method": {"name": "r²SCAN+U (U = 2.3 eV on Co)", "program": "dft", "known_error": "In our tests on 74 crystals, none a known magnet or with a U, 83 quadrupole couplings lay typically 10% from the measured ones, but small ones can be far off, and in four salts with nearly degenerate d orbitals Fe's Mössbauer splittings were mostly 1.6 to 3 times too large."}, "notes": ["The gradients are for atoms at rest. Vzz is the tensor's principal value of largest size. A coupling is the size of eQVzz/h, for the isotope's tabulated quadrupole moment Q (Stone, IAEA, INDC(NDS)-0833, 2021). A site's number counts its element's sites in the structure's order.", "The gradients are those of the magnetic state, whose order, uneven filling of the orbitals or slight distortion can give a site a gradient or an asymmetry that the structure's symmetry forbids. Where it makes a site's atoms differ, the largest is given. An NQR line leaves out the hyperfine field of that order, which would split it.", "The remaining notes are on the crystal's structure and ground state.", "In our tests on oxides, the gap in r²SCAN with a U missed measured ones by 0.5 eV on average, and was about as often too wide as too narrow.", "r²SCAN+U can choose the wrong magnetic order, or give one to a crystal that really has none.", "With a U, an order of the d orbitals can distort a crystal far more than it really does."], "caution": "Some of these results are doubtful; see the notes after them.", "values": {"sites": {"Zn": {"Vzz_1e21_V_per_m2": -7.9, "asymmetry": 0.2, "isotope": "67Zn", "quadrupole_coupling_size_MHz": 23.3, "highest_NQR_line_MHz": 6.93}, "Co": {"Vzz_1e21_V_per_m2": 9.9, "asymmetry": 0.49, "Vzz_axis": "at 48° to its shortest bond (to O)", "isotope": "59Co", "quadrupole_coupling_size_MHz": 101, "highest_NQR_line_MHz": 21.0}, "Ge1": {"Vzz_1e21_V_per_m2": -9.26, "asymmetry": 0.37, "isotope": "73Ge", "quadrupole_coupling_size_MHz": 43.9, "highest_NQR_line_MHz": 7.23}, "Ge2": {"Vzz_1e21_V_per_m2": -9.61, "asymmetry": 0.35, "isotope": "73Ge", "quadrupole_coupling_size_MHz": 45.5, "highest_NQR_line_MHz": 7.51}, "O1": {"Vzz_1e21_V_per_m2": -11.1, "asymmetry": 0.78, "isotope": "17O", "quadrupole_coupling_size_MHz": 6.9, "highest_NQR_line_MHz": 1.89}, "O2": {"Vzz_1e21_V_per_m2": 10.7, "asymmetry": 0.68, "isotope": "17O", "quadrupole_coupling_size_MHz": 6.63, "highest_NQR_line_MHz": 1.85}, "O3": {"Vzz_1e21_V_per_m2": 9.26, "asymmetry": 0.18, "isotope": "17O", "quadrupole_coupling_size_MHz": 5.73, "highest_NQR_line_MHz": 1.71}, "O4": {"Vzz_1e21_V_per_m2": 9.28, "asymmetry": 0.15, "isotope": "17O", "quadrupole_coupling_size_MHz": 5.75, "highest_NQR_line_MHz": 1.72}, "O5": {"Vzz_1e21_V_per_m2": 10.5, "asymmetry": 0.69, "isotope": "17O", "quadrupole_coupling_size_MHz": 6.53, "highest_NQR_line_MHz": 1.82}, "O6": {"Vzz_1e21_V_per_m2": -11.1, "asymmetry": 0.8, "isotope": "17O", "quadrupole_coupling_size_MHz": 6.85, "highest_NQR_line_MHz": 1.87}}}, "structure": {"cell": {"a": 5.188, "b": 6.65, "c": 6.651, "alpha": 85.64, "beta": 81.08, "gamma": 80.69}, "sites": [["Zn", "2i", 0.2494, 0.264, 0.233], ["Co", "2i", 0.251, 0.9089, 0.5937], ["Ge", "2i", 0.2192, 0.7914, 0.1063], ["Ge", "2i", 0.2798, 0.3939, 0.707], ["O", "2i", 0.0829, 0.2928, 0.9261], ["O", "2i", 0.1114, 0.6276, 0.6393], ["O", "2i", 0.1356, 0.9724, 0.2916], ["O", "2i", 0.3643, 0.2063, 0.5279], ["O", "2i", 0.3862, 0.8597, 0.8732], ["O", "2i", 0.4184, 0.573, 0.2082]], "relaxed_in": "r²SCAN+U (U = 2.3 eV on Co)", "starting_structure": "a calculated one from the Materials Project"}, "ground_state": {"method": "r²SCAN+U", "program": "dft", "energy_above_hull_meV_per_atom": 38, "magnetic_order": "antiferromagnetic"}, "notes_on_the_results": {"notes": ["By Löwdin's projections, Co's d orbitals hold 7.22 electrons, and dxy + dx²−y² − (dxz + dyz)/2 − dz² is +0.40, with z along the axis of Vzz. These counts move charge from anions to cations, so they compare only between sites with like neighbours, and to about 0.03 electron. A positive imbalance makes Vzz more positive, but uneven p orbitals, which aren't counted, often outweigh it.", "Where the asymmetry is near 1, Vzz's sign and axis say little.", "The remaining notes are on the crystal's structure and ground state.", "The crystal's structure is within 0.1 Å of space group C2/c.", "The crystal's relaxation began in space group C2/c with 20 atoms in the primitive cell, and didn't keep that symmetry.", "The electrons with a U may settle in several states, and this is the lowest that a search found in this cell."]}, "run_times": {"this_property": ["r²SCAN+U single point with electric field gradients (40 atoms, 96 k-points, spin-polarised): 84 s on 16 vCPUs (AMD EPYC).", "r²SCAN+U single point (40 atoms, 96 k-points, spin-polarised): 1.9 min on 16 vCPUs (AMD EPYC).", "Together these used 53 vCPU-minutes."]}}